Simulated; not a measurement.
{"formula": "Ac3SbN2", "space_group": "Cmcm", "property": "band gap", "method": {"name": "HSE06, without phonons or spin–orbit coupling, but for the values that name the coupling", "program": "dft", "known_error": "In our tests on 150 semiconductors to which it gave 1 to 4 eV, HSE06 missed the measured gap by 0.3 eV on average, and was up to about 1 eV too narrow in ionic ones."}, "notes": ["The change that spin–orbit coupling makes to the gap is from HSE06 made self-consistent with it.", "In our tests on 16 gaps under 4 eV, HSE06 with the coupling was 0.2 eV narrower than measured on average, and it can be 1 eV narrower in an ionic crystal.", "Coordinates of k are in the reciprocal axes of the conventional cell."], "structure": {"cell": {"a": 9.869, "b": 11.754, "c": 6.148}, "sites": [["Ac", "4c", 0, 0.1015, 0.25], ["Ac", "8g", 0.2163, 0.3944, 0.25], ["Sb", "4c", 0, 0.6813, 0.25], ["N", "8e", 0.1592, 0, 0]], "relaxed_in": "r²SCAN+rVV10", "starting_structure": "a calculated one from the Alexandria database"}, "values": {"band_gap_eV": 1.52, "gap_type": "indirect", "valence_top_at": "zone-boundary point k = (0.5, 0.5, 0)", "conduction_bottom_at": "Γ", "least_direct_gap_eV": 1.58, "least_direct_gap_at": "Γ", "band_gap_with_spin_orbit_eV": 1.39, "least_direct_gap_with_spin_orbit_eV": 1.44}, "ground_state": {"method": "r²SCAN+rVV10", "program": "dft", "energy_above_hull_meV_per_atom": 32, "band_gap_eV": 1.25, "band_gap_with_spin_orbit_eV": 1.14, "magnetic_order": "none"}, "run_times": {"this_property": ["HSE06 single point with band energies, 2 runs (12 atoms): 33 s (3×3×3 k-mesh, bands at 1 k-point) and 72 s (36 k-points, bands at 6 k-points) on 32 vCPUs (Intel Xeon).", "HSE06+SOC single point with band energies (12 atoms, 3×3×3 k-mesh, bands at 1 k-point): 35 min on 32 vCPUs (Intel Xeon).", "Together these used 20 vCPU-hours."]}}